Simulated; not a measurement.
{"formula": "Cu4TiSe4", "space_group": "I-42m", "property": "relaxed structure and formation energy", "method": {"name": "r²SCAN", "program": "dft", "known_error": "On compounds other than oxides and halides in our tests, it missed measured formation enthalpies by 0.06 eV per atom and volumes by 1.6% on average. Its competing phases and elements may have used any of our builds. Put on one zero, their energies agreed within 0.13 meV per atom in nine of ten, but about one magnetic run in fifty ended in another state."}, "notes": ["A learned potential took the relaxation's first steps, and DFT finished it. No distortion of lower symmetry was looked for, except any that an order of spins or orbitals brings, so the crystal may be unstable against one.", "The hull is built from a list of measured and predicted phases of these elements, in the same method. Most of those were relaxed by a learned potential and then loosely by DFT, which in a few left the potential's cell as it was.", "In our tests the cohesive energies of 22 transition metals missed by 0.4 eV per atom on average, and a compound carries its elements' errors in proportion.", "A label such as Cu1 counts that element's sites, in the structure's order.", "The formation energy is relative to fcc Cu, ω-Ti (lower in r²SCAN than its usual form) and trigonal Se.", "Our list of phases has no other structure of this formula, so none was compared.", "r²SCAN puts Cu's and Ag's filled d levels too high, so such a compound's gap is typically 0.6 to 1.1 eV too narrow, and can close."], "structure": {"cell": {"a": 5.627, "c": 11.209}, "sites": [["Cu", "4c", 0, 0.5, 0], ["Cu", "4e", 0, 0, 0.2472], ["Ti", "2a", 0, 0, 0], ["Se", "8i", 0.2506, 0.2506, 0.375]], "relaxed_in": "r²SCAN", "before_relaxation": {"source": "a calculated one, made by putting other elements into a structure from the Materials Project or the Crystallography Open Database and relaxing it with the learned potential PET-OMat", "space_group": "I-42m", "cell": {"a": 5.664, "c": 11.329}, "sites": [["Cu", "4c", 0, 0.5, 0], ["Cu", "4e", 0, 0, 0.2447], ["Ti", "2a", 0, 0, 0], ["Se", "8i", 0.2496, 0.2496, 0.3756]]}}, "values": {"formation_energy_eV_per_atom": -0.584, "energy_above_hull_meV_per_atom": 0, "cohesive_energy_eV_per_atom": 3.96, "band_gap_eV": 1.42, "gap_is_direct": false, "least_direct_gap_eV": 1.73, "density_g_per_cm3": 5.78, "volume_Å3_per_atom": 19.72, "magnetic_order": "none", "dimensions_of_bonding": 3, "is_polar": false, "nearest_neighbours_Å": {"Cu–Se": 2.41, "Ti–Se": 2.43}, "neighbours": {"Cu1": "4 Se at 2.43 Å and 2 Ti at 2.81 Å [CuSe₄ tetrahedron]", "Cu2": "4 Se (2 at 2.41 and 2 at 2.46 Å) and 1 Ti at 2.77 Å [CuSe₄ tetrahedron]", "Ti": "4 Se at 2.43 Å and 6 Cu (2 at 2.77 and 4 at 2.81 Å) [TiSe₄ tetrahedron]", "Se": "4 Cu (1 at 2.41, 2 at 2.43 and 1 at 2.46 Å) and 1 Ti at 2.43 Å"}, "shortest_distances_of_other_pairs_Å": {"Cu–Cu": 3.95}, "lowest_mixture_of_other_formulas": [{"formula": "Cu3TiSe4", "space_group": "P-43m", "share_of_atoms": 0.889, "formation_energy_eV_per_atom": -0.641, "structure_is_from": "OQMD"}, {"formula": "Cu", "share_of_atoms": 0.111}], "energy_above_that_mixture_meV_per_atom": -14}, "measured": ["Measured on Cu4TiSe4 (cubic, sulvanite-related 2x2x2 superstructure, F-43c): band gap 1.15 eV (film, spectroscopic ellipsometry).", "Measured on Cu4TiSe4 (cubic, sulvanite-related 2x2x2 superstructure, F-43c): smallest direct gap 1.31 eV (powder, diffuse reflectance)."], "notes_on_the_results": {"notes": ["Through its 4 Se, Cu1 shares edges with 2 Ti, and corners with 12 Cu (Cu–Se–Cu 109 to 110°). Through its 4 Se, Cu2 shares an edge with 1 Ti, and corners with 12 Cu (Cu–Se–Cu 109 to 110°) and 2 Ti. Through its 4 Se, Ti shares edges with 6 Cu, and corners with 4 Cu.", "The relaxed crystal is itself among the listed phases, one built by analogy with a form of Cu₄TiS₄.", "No moments survive from a start with parallel spins.", "The band gap is indirect, from a point near k = (0.43, 0.43, 0) to a point near k = (0.17, 0.17, 1). The least direct gap lies at a point near k = (0.39, 0.39, 0). Here k is in the reciprocal axes of the conventional cell."]}, "run_times": {"relaxation_and_ground_state": ["The learned potential PET-MAD, first guess at the structure, which DFT may not use (9 atoms): 13 s on 4 vCPUs (AMD EPYC).", "r²SCAN single point, 2 runs (9 atoms): 19 s (75 k-points, spin-polarised) and 21 s (245 k-points) on 4 vCPUs (AMD EPYC).", "r²SCAN relaxation (9 atoms, 75 k-points, 4 steps): 12 s on 4 vCPUs (AMD EPYC).", "r²SCAN single point with band energies, 3 runs (9 atoms, 75 k-points): from 13 s (bands at 12 k-points) to 19 s (bands at 61 k-points) on 4 vCPUs (AMD EPYC), summing to 50 s.", "Together these used 7.7 vCPU-minutes."]}}